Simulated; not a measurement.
{"formula": "Al3Np(BO3)4", "space_group": "C2", "property": "band gap", "method": {"name": "HSE06, without phonons or spin–orbit coupling", "program": "dft", "known_error": "We have no test on such magnets, and in our tests on four magnetic dioxides of actinides HSE06 missed the measured gap by 0.3 eV on average."}, "notes": ["Spin–orbit coupling, which is left out, splits a partly filled f shell, and may change this gap markedly.", "Coordinates of k are in the reciprocal axes of the conventional cell.", "The remaining notes are on the crystal's structure and ground state.", "A partly filled 5f shell has several states in r²SCAN, and a calculation can end in one that is up to 0.1 eV per atom above the lowest, with another gap and another ranking of the magnetic orders. An order of the 5f electrons can distort a crystal far more here than it really does: in our tests it strained a cubic one by 3.5%.", "The ground state's moments on neptunium are the spins alone, without the orbital moments that spin–orbit coupling brings. The real moments on neptunium, and their order, may be quite different, or they may vanish.", "r²SCAN puts the filled 5f levels of neptunium too high and the empty ones too low, so the real gap may be much wider than r²SCAN's, as it was by 1.5 to 2 eV in our tests of three dioxides.", "r²SCAN can choose the wrong magnetic order, or give one to a crystal that really has none."], "caution": "The crystal's structure or ground state is in some doubt; see the notes after the results.", "structure": {"cell": {"a": 7.197, "b": 9.427, "c": 5.917, "beta": 112.94}, "sites": [["Al", "2a", 0, 0, 0], ["Al", "4c", 0.2241, 0.3318, 0.5622], ["Np", "2a", 0, 0.54, 0], ["B", "2b", 0, 0.056, 0.5], ["B", "2b", 0, 0.6141, 0.5], ["B", "4c", 0.2242, 0.2729, 0.0621], ["O", "2b", 0, 0.2034, 0.5], ["O", "2b", 0, 0.466, 0.5], ["O", "4c", 0.074, 0.9814, 0.35], ["O", "4c", 0.0948, 0.6825, 0.3717], ["O", "4c", 0.1802, 0.344, 0.2353], ["O", "4c", 0.1973, 0.1313, 0.0233], ["O", "4c", 0.2103, 0.8542, 0.0889]], "relaxed_in": "r²SCAN", "starting_structure": "a calculated one from the Alexandria database"}, "values": {"band_gap_eV": 3.88, "gap_type": "direct", "valence_top_at": "zone-boundary point k = (0.5, 0.5, −0.5)", "conduction_bottom_at": "zone-boundary point k = (0.5, 0.5, −0.5)", "least_direct_gap_eV": 3.88, "band_gap_with_spin_orbit_eV": null}, "ground_state": {"method": "r²SCAN", "program": "dft", "energy_above_hull_meV_per_atom": 0, "band_gap_eV": 1.92, "band_gap_with_spin_orbit_eV": 1.75, "magnetic_order": "ferromagnetic", "kind_of_order_is_decided_in_this_method": false}, "notes_on_the_results": {"notes": ["Both edges belong to the majority spin.", "HSE06 with spin–orbit coupling isn't set up here for magnets. The change that the coupling makes in r²SCAN would leave a gap of 3.71 eV, but what it does to this partly filled shell there needn't hold in HSE06.", "The remaining notes are on the crystal's structure and ground state.", "The crystal's relaxation began in space group R32 with 20 atoms in the primitive cell, and didn't keep that symmetry.", "The magnetic order is undecided, since the lowest states are too close to rank with confidence.", "The gap depends on the order: in r²SCAN and on the same k-points, another state, with opposed spins and no net moment, has a gap that is 0.06 eV wider.", "A run with spin–orbit coupling can settle in several states, so it was started both afresh and from the saved density of a run without the coupling. The start from the density gives the values with the coupling, since it ended 173 meV per Np atom below the fresh start, which had a gap of 1.30 eV. These starts can't rule out a still lower state. Each run that read the density was on the DFT code, and its time includes a repeat of the run that saved it."]}, "run_times": {"this_property": ["HSE06 single point with band energies, 2 runs (20 atoms, 45 k-points, bands at 5 k-points, spin-polarised): 4.3 to 4.4 min each on 16 vCPUs (Intel Xeon).", "PBEsol+U single point, 2 runs (20 atoms, 18 k-points, spin-polarised): 18 to 42 s each on 4 vCPUs (Intel Xeon).", "PBEsol+U search for the lowest filling of the orbitals (20 atoms, 18 k-points, spin-polarised, light settings): 65 s on 4 vCPUs (Intel Xeon).", "Together these used 2.5 vCPU-hours."]}}